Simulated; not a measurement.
{"formula": "KCoCrSe3", "space_group": "P2_1/m", "property": "orbital make-up of the electronic states", "method": {"name": "r²SCAN, with Löwdin's projections of the states", "program": "our DFT code", "known_error": "In our tests on 61 crystals, our DFT code and VASP agreed within 0.05 eV on a centre and 1 point on a share nine times in ten, but another choice of orbitals often changes a share by 10 to 60% of itself, and typically moves a centre by 0.1 eV, or by 0.3 for an early metal's d and 0.7 for a metal's p."}, "notes": ["Our DFT code projects the states on free atoms' orbitals, made orthogonal by Löwdin's method, and our own script averages over energy, so counts and shares are approximate.", "A shell's centre is the mean energy of the middle 80% of its filled states, over all its element's atoms, and its marks are the means around their 10% and 90% points. Its count includes its share of the bonds, so a formally empty shell has one too.", "Energies are from the valence-band top, and states are counted down to −12 eV, or −17 for K 3p, Cr 3d and Se 4p. A shell may have gaps between its marks, so its centre is a mean and needn't be a level. Weight in a distant band can pull a mark far out, and the centre too.", "The shares of the highest filled and the lowest empty state are means over any states that are degenerate with them. Those within 0.3 eV can differ, since a flatter band nearby can outweigh that state.", "The rest of the states lies in shells that aren't named, such as most elements' outer s, or in no orbital, as between the atoms. Most metals' empty p shells aren't projected on, so their neighbours' counts and shares take in part of that weight.", "These states are calculated without spin–orbit coupling, which would split Se 4p.", "The remaining notes are on the crystal's structure and ground state.", "r²SCAN's large moments can open a gap in a chalcogenide or pnictide of Fe, Co or Ni that is really a metal, as FeSe is, though a real gap may also be over twice as wide.", "r²SCAN can choose the wrong magnetic order, or give one to a crystal that really has none."], "structure": {"cell": {"a": 8.58, "b": 3.831, "c": 9.462, "beta": 111.3}, "sites": [["K", "2e", 0.2173, 0.25, 0.2418], ["Co", "2e", 0.0781, 0.25, 0.6038], ["Cr", "2e", 0.6694, 0.25, 0.1414], ["Se", "2e", 0.1299, 0.25, 0.8655], ["Se", "2e", 0.5285, 0.25, 0.858], ["Se", "2e", 0.7803, 0.25, 0.449]], "relaxed_in": "r²SCAN", "starting_structure": "a calculated one from the Alexandria database"}, "values": {"filled_shells": {"K 3p": {"electrons_per_atom": 6.0, "centre_eV": -14.34, "lower_mark_eV": -14.5, "upper_mark_eV": -14.1}, "Co 3d": {"electrons_per_atom": 7.5, "centre_eV": -2.69, "lower_mark_eV": -4.7, "upper_mark_eV": -0.6}, "Cr 3d": {"electrons_per_atom": 4.7, "centre_eV": -2.23, "lower_mark_eV": -4.5, "upper_mark_eV": -1.1}, "Se 4p": {"electrons_per_atom": 4.8, "centre_eV": -2.96, "lower_mark_eV": -4.9, "upper_mark_eV": -1.0}}, "shares_within_0.3_eV_of_the_valence_band_top_percent": {"Se 4p": 48, "Co 3d": 46, "Cr 3d": 4, "the rest": 2}, "shares_within_0.3_eV_of_the_conduction_band_bottom_percent": {"Co 3d": 60, "Se 4p": 18, "Cr 3d": 13, "the rest": 9}, "shares_of_the_highest_filled_state_percent": {"Se 4p": 70, "Co 3d": 28, "the rest": 1}, "shares_of_the_lowest_empty_state_percent": {"Co 3d": 64, "Se 4p": 13, "Cr 3d": 12, "the rest": 11}}, "ground_state": {"method": "r²SCAN", "program": "our DFT code", "energy_above_hull_meV_per_atom": 4, "magnetic_order": "antiferromagnetic"}, "notes_on_the_results": {"notes": ["The highest energy at which K 3p holds most of the states is −14.21 eV, with no empty range between that and the next filled states."]}, "run_times": {"this_property": ["Our DFT code, r²SCAN single point with density of states (24 atoms, 96 k-points, 360-point k-mesh for the density of states, spin-polarised): 1.7 min on 16 vCPUs (AMD EPYC)."]}}